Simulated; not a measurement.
{"step": "RhCp(CO)2* + O* → RhCp(CO)* + CO2*", "abbreviations": {"Cp": "cyclopentadienyl, C5H5"}, "face": "Rh(111)", "about": "Part of a network of reactions for the thermal atomic layer deposition of Rh on itself. The slab was cut from the crystal at rev-vdW-DF2's lattice (a = 3.811 Å), and is 6.6 Å thick, with its lowest 50% of atoms held. In rev-vdW-DF2's tests of this slab with Cl, CO and an adatom, a finer k-mesh than the energies' moved an energy of adsorption by up to 0.01 eV (0.6%), a wider cell (where the site was the same) by 0.04 eV (2.1%), and more held layers by 0.06 eV (3.0%), where the percentages are of those energies' mean size. The clean slab has no moment in rev-vdW-DF2, but r²SCAN+rVV10 has a magnetic state that is 3 meV an atom lower, which isn't used.", "method": "Plane-wave PAW DFT in our DFT code. rev-vdW-DF2 made the structures and vibrations, from starts that learned potentials proposed, and r²SCAN+rVV10, optB88-vdW and RPBE are single points on those structures. optB88-vdW is close kin to rev-vdW-DF2, so their agreement shows little, and RPBE has no dispersion, so it binds large fragments too weakly. A star marks what is adsorbed. Each fragment is alone in its cell on a clean face, where a film that grows is crowded and rough. Energies are electronic, with no zero-point energy unless they say so. The slab is Rh100, with its lowest 50 atoms held, in a cell of 1.57 nm² by 25 Å, with a dipole correction. Its k-mesh is 2×2 shifted for structures and 3×3 for energies, which are extrapolated from a Gaussian smearing of 0.2 eV. Each energy had a search for lower electronic states. rev-vdW-DF2's also tested for a magnet, and the other methods have spin only where it found one. Wavenumbers are with the slab held still, so by the reduced mass the stretch of a bond to one of its atoms is too low, by up to about half where that atom is much the lighter. Reactants and products are each at their lowest found, and apart, from runs that aren't among those timed here. For a metal complex that any cycle doses, a whole silane, H2, O2, O3 and N2O, that is only among the forms in which it lands from the gas. Atoms count as bonded within 1.22 times the sum of their covalent radii plus 0.1 Å, and hollows of different stacking aren't told apart.", "search": "The learned potential PET-MAD began 18 scans and 40 guesses with the bonds half made, and refined the lowest, which it also tried at 24 other places. Another learned potential climbed from 32 copies of the lowest tops. DFT tried 3 of the lowest paths, and a lower one may exist. Moves between sites and conformers are taken to be faster than the step. One calculator jumped between all these structures, which is the likely cause of any warning on its trajectory's energy.", "known_errors": ["Against 15 barriers of small molecules on Ru, Rh, Ir and NiAl, derived from measurements (three are those of functionals that match molecular beams, one of them RPBE), the mean absolute error was 0.41 eV (46% of the mean size) in rev-vdW-DF2, 0.50 (55%) in r²SCAN+rVV10, 0.35 (39%) in optB88-vdW and 0.16 (18%) in RPBE. On average rev-vdW-DF2 put the 7 from the gas 0.56 eV (77%) too low, the 5 splittings on the surface 0.29 eV (31%) too low and the 3 recombinations 0.28 eV (22%) too high. In rev-vdW-DF2, 29 differences between them of over 0.2 eV (0.87 on average) were 58% off, and 86% had the right sign. So rev-vdW-DF2 missed our pass mark (0.2 eV and 25%, with differences under 50% off and 85% right in sign). RPBE met it. Trends between faces are barely tested. No measured case had a halogen, a precursor or a large ligand, or was on Mo or a silicide.", "In all 26 whole reactions that were checked against tabulated enthalpies (of metal halides, carbonyls and RuO₄), all four methods put the way from the gaseous precursor to the film too far uphill, by a mean 1.6 to 1.9 eV a molecule (47% to 57% of the mean size). Their spread doesn't show this error, and how it's shared among the steps is unknown.", "A random 162 steps were searched again on PET-MAD alone, about three times as hard and from another seed. In rev-vdW-DF2 its top was over 0.1 eV lower (about 14% of a typical barrier) in 24, and that much higher in 11. Only 10 of the lower ones were converged saddles that lead to the products, and those were at most 0.5 eV lower.", "As a test of the program alone, VASP made r²SCAN+rVV10 single points on the same structures for 1099 steps of smaller fragments without spin. Its barriers differed from our DFT code's by a mean 0.004 eV (0.6% of their mean size), and by at most 0.03."], "outcome": "The top is a saddle that was converged on DFT's forces, with a negative curvature along its mode. DFT relaxations from its two sides gave the structures before and after it. Those could stop at 0.05 eV/Å, so either may be a shelf and no true minimum.", "top_above_the_reactants_eV": {"rev-vdW-DF2": 1.31, "r²SCAN+rVV10": 1.41, "optB88-vdW": 1.33, "RPBE": 1.45, "range": "0.14 eV, 10% of their mean size (0.10 eV without RPBE)"}, "reaction_energy_eV": {"rev-vdW-DF2": 0.34, "r²SCAN+rVV10": 0.37, "optB88-vdW": 0.39, "RPBE": 0.35, "range": "0.05 eV, 14% of their mean size (0.05 eV without RPBE)", "signs": "agree"}, "rates": {"about": "By transition-state theory, at kT/h over the highest in free energy of the top and the two sides, with no tunnelling, diffusion or count of equivalent paths. Where two fragments meet, a constant is per site, and is to be multiplied by both coverages. The adsorbate's atoms vibrate harmonically on a rigid slab, with imaginary modes and those under 50 cm⁻¹ raised to that, which understates the entropy of what is loosely bound.", "°C": [200, 300, 400], "forward": {"rev-vdW-DF2_zero_point_change_to_the_top_eV": -0.03, "rev-vdW-DF2_prefactor_over_the_top_at_300_°C_per_s": "5.2e+12", "log10_rate_constant_per_s": {"rev-vdW-DF2": [-1.0, 1.4, 3.1], "r²SCAN+rVV10": [-2.0, 0.6, 2.4], "optB88-vdW": [-1.1, 1.3, 3.0], "RPBE": [-2.5, 0.2, 2.1], "range": [1.5, 1.2, 1.0], "range_without_RPBE": [1.0, 0.8, 0.7]}}, "backward": {"rev-vdW-DF2_zero_point_change_to_the_top_eV": 0.01, "rev-vdW-DF2_prefactor_over_the_top_at_300_°C_per_s": "1.8e+11", "log10_rate_constant_per_s": {"rev-vdW-DF2": [0.9, 2.7, 4.0], "r²SCAN+rVV10": [0.1, 2.1, 3.4], "optB88-vdW": [1.2, 3.0, 4.2], "RPBE": [-0.5, 1.5, 3.0], "range": [1.7, 1.5, 1.2], "range_without_RPBE": [1.1, 0.9, 0.8]}}}, "in_rev-vdW-DF2": {"apart": {"RhCp(CO)2*": "Rh to 3 Rh; C to 1 Rh (×2)", "O*": "O to 3 Rh", "RhCp(CO)*": "Rh to 3 Rh; C to 1 Rh (×6)", "CO2*": "no bond to the slab"}, "along_the_path": {"before": {"eV_against_the_top_on_the_structures_mesh": -1.26, "parting_Rh1–C12_Å": 2.12, "forming_C12–O16_Å": 3.16, "bonded": "Rh to 3 Rh; C to 1 Rh (×2); O to 3 Rh"}, "top": {"eV_against_the_top_on_the_structures_mesh": 0.0, "parting_Rh1–C12_Å": 2.22, "forming_C12–O16_Å": 1.8, "bonded": "Rh to 3 Rh; C to 1 Rh (×2); O to 2 Rh"}, "after": {"eV_against_the_top_on_the_structures_mesh": -0.67, "parting_Rh1–C12_Å": 3.16, "forming_C12–O16_Å": 1.3, "bonded": "Rh to 3 Rh; C to 2 Rh; C to 1 Rh; O to 1 Rh"}}, "at_the_top": {"bonds_to_the_slab_Å": {"Rh1–Rh(s)": [2.68, 2.69, 2.71], "C12–Rh(s)": [2.04], "C14–Rh(s)": [1.96], "O16–Rh(s)": [2.0, 2.05]}, "own_bonds_Å": {"Rh1–C2": 2.25, "Rh1–C4": 2.26, "C2–C4": 1.42, "Rh1–C6": 2.27, "C4–C6": 1.44, "Rh1–C8": 2.3, "C6–C8": 1.43, "Rh1–C10": 2.23, "C2–C10": 1.44, "C8–C10": 1.43, "Rh1–C12": 2.22, "C12–O13": 1.19, "Rh1–C14": 2.04, "C14–O15": 1.18}, "bader_charge_e": -0.64, "bader_charges_e": {"Rh1": 0.43, "C2": -0.06, "C4": -0.06, "C6": -0.08, "C8": -0.07, "C10": -0.08, "C12": 0.97, "O13": -1.12, "C14": 0.82, "O15": -1.1, "O16": -0.73}, "work_function_eV": {"clean": 5.42, "with_it": 4.88}, "d_band_centre_of_the_bonded_atoms_when_clean_eV": -1.77, "largest_move_of_a_slab_atom_Å": 0.16, "wavenumbers_cm-1": "389i 49 53 59 75 79 116 135 140 190 216 249 279 292 303 323 364 382 400 428 502 548 551 579 784 799 804 815 842 893 909 984 999 1034 1044 1103 1245 1318 1333 1394 1415 1707 1774 3114 3132 3147 3150 3166", "structure_Å": "Rh1 0.00 0.00 2.27; C2 0.47 0.15 4.46; H3 0.91 -0.69 4.99; C4 -0.91 0.41 4.29; H5 -1.73 -0.21 4.67; C6 -1.06 1.59 3.49; H7 -2.00 2.04 3.18; C8 0.25 2.09 3.19; H9 0.48 2.99 2.64; C10 1.19 1.17 3.75; H11 2.28 1.24 3.67; C12 1.68 -1.43 2.04; O13 2.56 -1.43 2.84; C14 -1.37 -1.49 2.03; O15 -1.92 -2.23 2.76; O16 1.32 -3.13 1.59; Rh(s) 1.42 -0.82 0.11; Rh(s) 0.01 1.47 0.01; Rh(s) -1.37 -0.91 0.16; Rh(s) 2.70 -3.24 0.07; Rh(s) 0.03 -3.25 0.06"}}, "notes": ["Whatever has over nine atoms other than H is in a wider cell than the rest. Each energy is taken against its own cell's clean slab."], "notes_on_the_results": {"doubts": ["RhCp(CO)* has a ring that lies on the slab, and holds its Rh by only one carbon, so it's well on the way to splitting."]}, "run_times": ["a search for a fragment's poses with the learned potential PET-MAD (115 atoms): 945 s on 16 vCPUs (AMD EPYC).", "a search for a step's saddles with the learned potential PET-MAD (116 atoms): 2,320 s on 16 vCPUs (AMD EPYC).", "rev-vdW-DF2 search for a saddle and its ends in our DFT code, with the learned potential PET-MAD choosing the steps, 2 runs (116 atoms): 1,430 to 2,888 s each on 16 vCPUs (AMD EPYC).", "rev-vdW-DF2 relaxation of a slab in our DFT code (100 atoms): 59 s on 16 vCPUs (AMD EPYC).", "rev-vdW-DF2 single point on a slab in our DFT code, with a search for lower electronic states, 3 runs (100 to 116 atoms): 37 to 997 s each on 16 vCPUs (AMD EPYC).", "r²SCAN+rVV10 single point on a slab in our DFT code, with a search for lower electronic states, 2 runs (100 to 116 atoms): 352 to 474 s each on 16 vCPUs (AMD EPYC).", "optB88-vdW single point on a slab in our DFT code, with a search for lower electronic states, 2 runs (100 to 116 atoms): 75 to 128 s each on 16 vCPUs (AMD EPYC).", "RPBE single point on a slab in our DFT code, with a search for lower electronic states, 2 runs (100 to 116 atoms): 57 to 142 s each on 16 vCPUs (AMD EPYC).", "searches for saddles and their ends with a learned potential, and not DFT (116 atoms): 32 s on one shared H100.", "rev-vdW-DF2 force constants of an adsorbate by finite differences in our DFT code, 3 runs (116 atoms): 1,181 to 1,697 s each on 16 vCPUs (AMD EPYC)."]}